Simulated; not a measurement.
{"formula": "Tl3AmSe3", "space_group": "P2_1/m", "property": "orbital make-up of the electronic states", "method": {"name": "r²SCAN+rVV10, with Löwdin's projections of the states", "program": "our DFT code", "known_error": "In our tests on 61 crystals, our DFT code and VASP agreed within 0.05 eV on a centre and 1 point on a share nine times in ten, but another choice of orbitals often changes a share by 10 to 60% of itself, and typically moves a centre by 0.1 eV, or by 0.3 for an early metal's d and 0.7 for a metal's p."}, "notes": ["Our DFT code projects the states on free atoms' orbitals, made orthogonal by Löwdin's method, and our own script averages over energy, so counts and shares are approximate.", "A shell's centre is the mean energy of the middle 80% of its filled states, over all its element's atoms, and its marks are the means around their 10% and 90% points. Its count includes its share of the bonds, so a formally empty shell has one too.", "Energies are from the Fermi level, and states are counted down to −12 eV, or −17 for Tl 6s, Tl 6p, Am 6d and Se 4p. A shell may have gaps between its marks, so its centre is a mean and needn't be a level. Weight in a distant band can pull a mark far out, and the centre too.", "In reality the 5f states of Am are much changed by spin–orbit coupling and by correlation, which are left out, so their figures are only a rough guide.", "Densities of states are of both spins, and are converged to about 5%, except beside narrow peaks and in dips. Those at the Fermi level are averaged over about 0.1 eV, so beside a steep edge they take in its tail.", "The rest of the states lies in shells that aren't named, such as most elements' outer s, or in no orbital, as between the atoms. Most metals' empty p shells aren't projected on, so their neighbours' counts and shares take in part of that weight.", "The d shell of Am is wide enough to take in part of the neighbours' states, so its weight in the filled states and at the Fermi level can be too high.", "These states are calculated without spin–orbit coupling, which would split Se 4p and Tl 6p.", "The remaining notes are on the crystal's structure and ground state.", "Nearly all the compounds of Am from which the hull is built are copies of like elements' compounds, so a missing competing phase is likelier than usual.", "A partly filled 5f shell has several states in r²SCAN, and a calculation can end in one that is up to 0.1 eV per atom above the lowest, with another gap and another ranking of the magnetic orders. In our tests against measurement, r²SCAN bound trivalent americium too weakly, by about 0.8 eV for each Am atom, and tetravalent by 0.4. So it can make americium divalent where it really isn't.", "The ground state's moments on americium are the spins alone, without the orbital moments that spin–orbit coupling brings. In trivalent americium, the usual kind, the orbital moment cancels the spin, so americium may really have no moment.", "r²SCAN puts the filled 5f levels of americium too high and the empty ones too low, which can close a gap, and then makes its magnetic order unreliable.", "r²SCAN+rVV10 can give a metal moments that are too large, or that the real one lacks, and can choose the wrong order."], "caution": "The crystal's structure or ground state is in some doubt; see the notes after the results.", "structure": {"cell": {"a": 8.762, "b": 4.276, "c": 12.159, "beta": 98.86}, "sites": [["Tl", "2e", 0.1005, 0.25, 0.3496], ["Tl", "2e", 0.1867, 0.25, 0.8539], ["Tl", "2e", 0.6753, 0.25, 0.887], ["Am", "2e", 0.61, 0.25, 0.3824], ["Se", "2e", 0.1643, 0.25, 0.6028], ["Se", "2e", 0.5705, 0.25, 0.1422], ["Se", "2e", 0.6172, 0.25, 0.6225]], "relaxed_in": "r²SCAN+rVV10", "starting_structure": "a guess, made by putting other elements into another crystal's structure, with its cell estimated from like compounds, by learned potentials and a fit to DFT's volumes"}, "values": {"filled_shells": {"Tl 6s": {"electrons_per_atom": 1.8, "centre_eV": -4.97, "lower_mark_eV": -6.5, "upper_mark_eV": -1.5}, "Tl 6p": {"electrons_per_atom": 1.0, "centre_eV": null, "lower_mark_eV": null, "upper_mark_eV": -1.3}, "Am 6d": {"electrons_per_atom": 2.0, "centre_eV": null, "lower_mark_eV": null, "upper_mark_eV": -1.4}, "Am 5f": {"electrons_per_atom": 6.5, "centre_eV": -0.77, "lower_mark_eV": -1.7, "upper_mark_eV": -0.3}, "Se 4p": {"electrons_per_atom": 4.4, "centre_eV": -2.3, "lower_mark_eV": -4.7, "upper_mark_eV": -1.2}}, "states_at_the_fermi_level_per_eV_per_atom": 0.38, "mean_states_per_eV_per_atom_in_ranges_from_the_fermi_level": {"−1.5 to 0 eV": 0.9, "−0.3 to 0 eV": 0.44, "0 to 0.3 eV": 0.32, "0 to 1.5 eV": 0.15}, "shares_at_the_fermi_level_percent": {"Am 5f": 69, "Se 4p": 24, "Tl 6p": 3, "Am 6d": 2, "Tl 6s": 1, "the rest": 1}, "states_at_the_fermi_level_per_eV_per_atom_of_its_element": {"Tl 6s": 0.007, "Tl 6p": 0.028, "Am 6d": 0.049, "Am 5f": 1.85, "Se 4p": 0.21}}, "ground_state": {"method": "r²SCAN+rVV10", "program": "our DFT code", "energy_above_hull_meV_per_atom": 18, "magnetic_order": "ferromagnetic", "kind_of_order_is_decided_in_this_method": false}, "notes_on_the_results": {"notes": ["Part of Tl 6p lies far down, among the s bands, which pull its lower mark down to −11.8 eV, and can pull its centre too, which comes out at −3.65 eV, so neither is given as a value.", "Part of Am 6d lies far down, among the s bands, which pull its lower mark down to −12.8 eV, and can pull its centre too, which comes out at −4.53 eV, so neither is given as a value.", "Within 1.5 eV of the Fermi level the density of states, per eV and atom and averaged over about 0.1 eV, is highest (1.78) at −0.65 eV. It stays above half of that from −0.97 to −0.53 eV. Within 1.5 eV of the Fermi level it is lowest (0.009) at +0.80 eV.", "The remaining notes are on the crystal's structure and ground state.", "The magnetic order is undecided, since the lowest states are too close to rank with confidence."]}, "run_times": {"this_property": ["Our DFT code, r²SCAN+rVV10 single point with density of states (14 atoms, 96 k-points, 720-point k-mesh for the density of states, spin-polarised): 4.7 min on 16 vCPUs (Intel Xeon)."]}}